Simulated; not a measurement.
{"formula": "Sc3Sb", "space_group": "Pmmn", "property": "Mössbauer parameters", "of": {"nucleus": "121Sb"}, "method": {"name": "r²SCAN", "program": "dft", "known_error": "In our tests its isomer shifts missed 16 measured ones by 0.5 mm/s on average, and its quadrupole couplings missed 83 measured ones of various elements, three of them Sb's, by 10% in the median."}, "notes": ["The parameters are for atoms at rest. Velocities are for the γ ray of 37.13 keV. The coupling is eQVzz, for the ground level's tabulated quadrupole moment Q of −543 mb (Stone, IAEA, INDC(NDS)-0833, 2021).", "The hyperfine field rests on the calculated magnetic order, leaves out its orbital and dipolar parts, and isn't given as a value. At Sb in Pd₂MnSb it was 15% too large (Phys. Rev. C 13, OSTI 7362589).", "The isomer shift is against InSb, from the density at the nucleus by a straight line that is fitted to the measured shifts of 16 sites. In our tests that line put InSb itself at +0.47 mm/s, and not at zero. How well it ranks similar crystals hasn't been tested.", "Spin–orbit coupling is left out, which can move the gradients at and beside Sb. In our tests it moved some heavy elements' by next to nothing, and Bi's in Bi₂Se₃ by over half.", "The gradients are those of the magnetic state, whose order, uneven filling of the orbitals or slight distortion can give a site a gradient or an asymmetry that the structure's symmetry forbids."], "caution": "The crystal's structure or ground state is in some doubt; see the notes after the results.", "structure": {"origin_choice": 2, "cell": {"a": 5.119, "b": 6.068, "c": 5.785}, "sites": [["Sc", "2a", 0.25, 0.25, 0.1344], ["Sc", "4e", 0.25, 0.0051, 0.6414], ["Sb", "2b", 0.25, 0.75, 0.1584]], "relaxed_in": "r²SCAN", "starting_structure": "a calculated one from the Alexandria database"}, "values": {"sites": {"Sb": {"isomer_shift_mm_per_s": 2.12, "quadrupole_coupling_mm_per_s": -2.6, "Vzz_1e21_V_per_m2": 5.92, "asymmetry": 0.42, "Vzz_axis": "along c", "contact_hyperfine_field_T": null}}}, "ground_state": {"method": "r²SCAN", "program": "dft", "energy_above_hull_meV_per_atom": 107, "magnetic_order": "antiferromagnetic"}, "notes_on_the_results": {"notes": ["At Sb the calculation gives a contact hyperfine field of size 2.1 T.", "By Löwdin's projections, Sb's valence shell holds 1.55 s and 3.99 p electrons, of which the p orbital along the axis of Vzz holds 1.30 electrons, and the two across it 1.34 each on average. These counts move charge from anions to cations, so they compare only between sites with like neighbours, and to about 0.03 electron. In our tests an imbalance of under 0.2 electron followed the gradient poorly. In a few test crystals an s electron was worth about −19 mm/s of shift, and a p electron +1.", "The remaining notes are on the crystal's structure and ground state.", "Another structure of this formula, one built by analogy with a form of Y₃Sb, in space group P4_2/n, lies 63 meV per atom below the crystal.", "DFT often gives a metal weak moments that the real one lacks, so this one's may not be real."]}, "run_times": {"this_property": ["r²SCAN single point with electric field gradients, 2 runs (16 atoms, spin-polarised): 1.7 min (540 k-points) and 2.2 min (240 k-points) on 16 vCPUs.", "r²SCAN single point (16 atoms, 240 k-points, spin-polarised): 2.6 min on 16 vCPUs (Intel Xeon).", "Together these used 1.7 vCPU-hours."]}}